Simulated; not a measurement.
{"formula": "Zn2ScSbO6", "space_group": "R3", "property": "Seebeck coefficient against doping and temperature", "of": {"carriers": "electrons"}, "method": {"name": "Boltzmann equation at a constant relaxation time, on HSE06's bands with spin–orbit coupling, as our own script fitted them to its levels and r²SCAN's", "program": "The DFT code and BoltzTraP2 26.3.1", "known_error": "In our only tests with gaps over 1 eV in r²SCAN, on three oxides and TiCoSb, whose gaps reach 2.2 eV, it fell short of all 14 measured coefficients, typically by a third."}, "notes": ["BoltzTraP2 interpolated the bands from 183 k-points that symmetry leaves distinct, and misses further points near the edges by about 2 meV.", "Each mass is that of one parabolic band with as many electrons and the same conductivity or Seebeck coefficient.", "The values without an axis are for grains of all orientations side by side.", "While one sign of carrier conducts, the coefficient depends on how the relaxation time changes with energy, and not on its length. The second set of values has scattering in proportion to the density of states, which in doped crystals missed measurements by more, nearly always falling short, and sometimes had the wrong sign.", "The highest power factor is sought among the dopings of 10¹⁷ to 10²¹ per cm³ that give the coefficient the carriers' own sign, and leave the Fermi level within 0.5 eV of the gap.", "Doping only moves the Fermi level in the static crystal's bands, which is crude at 10²¹ per cm³. Phonon drag and polarons are left out, and whether the crystal can be so doped or so heated isn't calculated.", "The remaining notes are on the crystal's structure and ground state.", "The gap in r²SCAN is typically 20 to 30% too narrow, by our tests."], "caution": "Some of these results are doubtful; see the notes after them.", "values": {"net_doping_per_cm3": [1e+18, 1e+19, 1e+20, 1e+21], "seebeck_coefficient_microvolt_per_K": {"300 K": [-356, -171, -49, null], "600 K": [-446, -253, -93, null], "900 K": [-500, -305, -130, null]}, "seebeck_coefficient_with_scattering_by_density_of_states_microvolt_per_K": {"300 K": [-306, -130, -28, null], "600 K": [-396, -206, -58, null], "900 K": [-448, -254, -86, null]}, "seebeck_coefficient_by_axis_microvolt_per_K": {"a": {"300 K": [-356, -171, -49, null], "600 K": [-447, -253, -93, null], "900 K": [-501, -305, -130, null]}, "c": {"300 K": [-356, -170, -49, null], "600 K": [-446, -253, -93, null], "900 K": [-500, -304, -129, null]}}, "conductivity_over_relaxation_time_1e18_per_ohm_m_s": {"300 K": [0.08, 0.79, 7.3, null], "600 K": [0.077, 0.77, 7.2, null], "900 K": [0.074, 0.74, 7.0, null]}, "conductivity_over_relaxation_time_by_axis_1e18_per_ohm_m_s": {"a": {"300 K": [0.083, 0.82, 7.5, null], "600 K": [0.08, 0.79, 7.4, null], "900 K": [0.077, 0.76, 7.2, null]}, "c": {"300 K": [0.075, 0.74, 6.8, null], "600 K": [0.072, 0.72, 6.7, null], "900 K": [0.069, 0.69, 6.5, null]}}, "fermi_level_above_the_conduction_band_bottom_eV": {"300 K": [-0.04, 0.04, 0.21, null], "600 K": [-0.14, -0.01, 0.2, null], "900 K": [-0.26, -0.07, 0.18, null]}, "conductivity_mass_in_electron_masses": {"300 K": [0.35, 0.35, 0.39, null], "600 K": [0.36, 0.37, 0.39, null], "900 K": [0.38, 0.38, 0.4, null]}, "seebeck_mass_in_electron_masses": {"300 K": [0.34, 0.34, 0.35, null], "600 K": [0.35, 0.35, 0.36, null], "900 K": [0.35, 0.35, 0.36, null]}, "highest_power_factor_over_relaxation_time_1e10_W_per_m_K2_s": {"300 K": 2.4, "600 K": 6.6, "900 K": 12}, "doping_at_that_power_factor_per_cm3": {"300 K": 2e+19, "600 K": 5e+19, "900 K": 9e+19}, "seebeck_coefficient_at_that_power_factor_microvolt_per_K": {"300 K": -129, "600 K": -136, "900 K": -137}, "gap_of_these_bands_eV": 4.51}, "structure": {"cell": {"a": 5.23, "c": 14.038}, "sites": [["Zn", "3a", 0, 0, 0], ["Zn", "3a", 0, 0, 0.4947], ["Sc", "3a", 0, 0, 0.2173], ["Sb", "3a", 0, 0, 0.7124], ["O", "9b", 0.0327, 0.3396, 0.7845], ["O", "9b", 0.0414, 0.6777, 0.2891]], "relaxed_in": "r²SCAN", "starting_structure": "a calculated one, made by putting other elements into a structure from the Materials Project or the Crystallography Open Database and relaxing it with the learned potential PET-OMat"}, "ground_state": {"method": "r²SCAN", "program": "dft", "energy_above_hull_meV_per_atom": 8, "magnetic_order": "none"}, "notes_on_the_results": {"notes": ["The bands are r²SCAN's, corrected by a fit to HSE06's own levels at 43 k-points. Near the edges the fit misses a point that is left out of it by about 4 meV, on average.", "The bands have a gap of 4.51 eV, against a gap of 3.34 eV in r²SCAN with spin–orbit coupling.", "Within 0.3 eV of their bottom, the conduction bands have minima at Γ (one valley).", "A null Seebeck coefficient at one doping is where the Fermi level would lie over 0.5 eV beyond the gap, which wasn't calculated."]}, "run_times": {"this_property": ["r²SCAN+SOC single point with band energies, 5 runs (10 atoms, 98 k-points): from 11 s (bands at 10 k-points) to 25 s (bands at 50 k-points) on 16 vCPUs (Intel Xeon), summing to 90 s.", "Gaussian-process model of a hybrid's correction to the bands, 3 runs: 1 to 2 s each on 4 vCPUs (AMD EPYC), summing to 4 s.", "HSE06+SOC single point with band energies, 2 runs (10 atoms, 50 k-points, light settings): 2.4 min (bands at 15 k-points) and 2.6 min (bands at 18 k-points) on 16 vCPUs (Intel Xeon).", "BoltzTraP2, band interpolation and Boltzmann transport (10 atoms, 16 bands, 183 irreducible k-points): 10 s on 4 vCPUs (AMD EPYC).", "BoltzTraP2, band interpolation and search for valleys (10 atoms, 16 bands, 183 irreducible k-points): 3 s on 4 vCPUs (AMD EPYC).", "Together these used 1.8 vCPU-hours."]}}